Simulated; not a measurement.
{"formula": "Rb2PdH4", "space_group": "P4_2/mnm", "property": "infrared spectrum", "method": {"name": "r²SCAN, from the harmonic vibrations at Γ and the Born charges", "program": "dft", "known_error": "In our tests of r²SCAN on 200 measured infrared and Raman lines of 41 crystals, half of the frequencies were within 1.6% and nine in ten within 7%, soft ones worst, but no intensity was compared with a measurement."}, "notes": ["Only a few kinds of bond are examined in naming a mode's motion, so it may also stretch others.", "The lines are at their harmonic, transverse frequencies. Stability away from Γ wasn't calculated. Intensities are areas, averaged over directions and for a mole of the formula as it's written. A relative one has the largest as 100, and is null where symmetry forbids the line. Brackets give the direction of the field that is absorbed. Only the main shares of the kinetic energy are given.", "The remaining notes are on the crystal's structure and ground state.", "The gap in r²SCAN is typically 20 to 30% too narrow, by our tests."], "caution": "Some of these results are doubtful; see the notes after them.", "values": {"infrared_active_lines": 10, "strongest_line_cm-1": 1520, "its_intensity_km_per_mol": 1697, "total_intensity_km_per_mol": 3883, "highest_polar_longitudinal_frequency_cm-1": 1588, "lines": [{"frequency_cm-1": 46, "symmetry": "Eg", "relative_intensity": null, "raman_active": true, "kinetic_energy": "Rb 99%"}, {"frequency_cm-1": 51, "symmetry": "A1u", "relative_intensity": null, "raman_active": false, "kinetic_energy": "Rb 100%"}, {"frequency_cm-1": 57, "symmetry": "Eu (⊥ c)", "relative_intensity": 0, "raman_active": false, "kinetic_energy": "Pd 54%, Rb 44%", "motion": "shifts PdH₄ groups"}, {"frequency_cm-1": 59, "symmetry": "B1g", "relative_intensity": null, "raman_active": true, "kinetic_energy": "Rb 99%"}, {"frequency_cm-1": 75, "symmetry": "Eg", "relative_intensity": null, "raman_active": true, "kinetic_energy": "Rb 100%"}, {"frequency_cm-1": 87, "symmetry": "A2u (∥ c)", "relative_intensity": 4, "raman_active": false, "kinetic_energy": "Pd 59%, Rb 39%", "motion": "shifts PdH₄ groups"}, {"frequency_cm-1": 90, "symmetry": "B1u", "relative_intensity": null, "raman_active": false, "kinetic_energy": "Pd 97%", "motion": "shifts PdH₄ groups"}, {"frequency_cm-1": 90, "symmetry": "B2g", "relative_intensity": null, "raman_active": true, "kinetic_energy": "Rb 100%"}, {"frequency_cm-1": 92, "symmetry": "Eu (⊥ c)", "relative_intensity": 4, "raman_active": false, "kinetic_energy": "Rb 56%, Pd 43%"}, {"frequency_cm-1": 102, "symmetry": "Eu (⊥ c)", "relative_intensity": 4, "raman_active": false, "kinetic_energy": "Pd 60%, Rb 39%", "motion": "shifts PdH₄ groups"}, {"frequency_cm-1": 391, "symmetry": "B1g", "relative_intensity": null, "raman_active": true, "kinetic_energy": "H 99%", "motion": "turns PdH₄ groups"}, {"frequency_cm-1": 403, "symmetry": "Eg", "relative_intensity": null, "raman_active": true, "kinetic_energy": "H 100%", "motion": "turns PdH₄ groups"}, {"frequency_cm-1": 418, "symmetry": "Eg", "relative_intensity": null, "raman_active": true, "kinetic_energy": "H 99%", "motion": "turns PdH₄ groups"}, {"frequency_cm-1": 432, "symmetry": "A2g", "relative_intensity": null, "raman_active": false, "kinetic_energy": "H 100%", "motion": "turns PdH₄ groups"}, {"frequency_cm-1": 789, "symmetry": "Eu (⊥ c)", "relative_intensity": 9, "raman_active": false, "kinetic_energy": "H 99%", "motion": "bends PdH₄ groups"}, {"frequency_cm-1": 794, "symmetry": "B1u", "relative_intensity": null, "raman_active": false, "kinetic_energy": "H 99%", "motion": "bends PdH₄ groups"}, {"frequency_cm-1": 799, "symmetry": "A2u (∥ c)", "relative_intensity": 0, "raman_active": false, "kinetic_energy": "H 99%", "motion": "bends PdH₄ groups"}, {"frequency_cm-1": 808, "symmetry": "Eg", "relative_intensity": null, "raman_active": true, "kinetic_energy": "H 100%", "motion": "bends PdH₄ groups"}, {"frequency_cm-1": 810, "symmetry": "Eu (⊥ c)", "relative_intensity": 3, "raman_active": false, "kinetic_energy": "H 99%", "motion": "bends PdH₄ groups"}, {"frequency_cm-1": 814, "symmetry": "Eu (⊥ c)", "relative_intensity": 6, "raman_active": false, "kinetic_energy": "H 99%", "motion": "bends PdH₄ groups"}, {"frequency_cm-1": 1509, "symmetry": "Eu (⊥ c)", "relative_intensity": 99, "raman_active": false, "kinetic_energy": "H 98%", "motion": "stretches Pd–H antisymmetrically"}, {"frequency_cm-1": 1520, "symmetry": "A2u (∥ c)", "relative_intensity": 100, "raman_active": false, "kinetic_energy": "H 98%", "motion": "stretches Pd–H antisymmetrically"}, {"frequency_cm-1": 1540, "symmetry": "B1u", "relative_intensity": null, "raman_active": false, "kinetic_energy": "H 98%", "motion": "stretches Pd–H antisymmetrically"}, {"frequency_cm-1": 1852, "symmetry": "A1g", "relative_intensity": null, "raman_active": true, "kinetic_energy": "H 100%", "motion": "stretches Pd–H antisymmetrically"}, {"frequency_cm-1": 1859, "symmetry": "B2g", "relative_intensity": null, "raman_active": true, "kinetic_energy": "H 100%", "motion": "stretches Pd–H"}, {"frequency_cm-1": 1872, "symmetry": "A1g", "relative_intensity": null, "raman_active": true, "kinetic_energy": "H 100%", "motion": "stretches Pd–H symmetrically"}, {"frequency_cm-1": 1874, "symmetry": "B2g", "relative_intensity": null, "raman_active": true, "kinetic_energy": "H 100%", "motion": "stretches Pd–H"}]}, "structure": {"cell": {"a": 5.867, "c": 8.57}, "sites": [["Rb", "4d", 0, 0.5, 0.25], ["Pd", "2a", 0, 0, 0], ["H", "4e", 0, 0, 0.1921], ["H", "4f", 0.1987, 0.1987, 0]], "relaxed_in": "r²SCAN", "starting_structure": "a measured one, of the deuterated compound, from the Crystallography Open Database"}, "ground_state": {"method": "r²SCAN", "program": "dft", "energy_above_hull_meV_per_atom": 0, "magnetic_order": "none"}, "notes_on_the_results": {"notes": ["By symmetry, the optical modes are 2A1g + 2B1g + 3B2g + 5Eg, seen in Raman spectra alone; 3A2u + 7Eu, seen in infrared spectra alone; and A1u + A2g + 3B1u, seen in neither.", "The second strongest line, at 1509 cm⁻¹, is 99% as strong as the strongest, so a small error could make them change places.", "The Born charges, as means over directions and each element's atoms, are 1.08 for Rb, −0.51 for Pd and −0.41 for H. A line's dipole needn't follow from the mean Born charges, since their principal values run from −1.19 to −0.16 for Pd and from −0.95 to −0.01 for H."]}, "run_times": {"this_property": ["r²SCAN DFPT Γ-point phonons, permittivity and Born charges with their ground state (14 atoms, 36 k-points, further k-points of its own for the field's response): 20 s on 16 vCPUs (AMD EPYC)."]}}